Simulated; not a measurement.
{"formula": "EuYbSi4N7", "space_group": "P6_3mc", "property": "a calculation that gave no result", "of": {"calculation": "the electrons' response", "settings": {"functional": "hse06"}}, "method": {"name": "the electrons' response in HSE06, for the crystal as relaxed in r²SCAN", "program": "dft"}, "notes": ["The remaining notes are on the crystal's structure and ground state.", "r²SCAN can make the volume of a compound of divalent Eu 5% too small. r²SCAN binds trivalent Yb too weakly, by about 0.6 eV for each Yb atom beyond its usual error, and divalent YbCl₂ by 0.4, in our tests against measurement. It also puts Yb's filled 4f levels too high, which narrows the gap of a compound of divalent Yb or closes it.", "r²SCAN can give a metal moments that are too large, or that the real one lacks, and can choose the wrong order."], "caution": "The crystal's structure or ground state is in some doubt; see the notes after the results.", "structure": {"cell": {"a": 5.978, "c": 9.774}, "sites": [["Eu", "2b", "1/3", "2/3", 0], ["Yb", "2b", "1/3", "2/3", 0.3654], ["Si", "2a", 0, 0, 0.44], ["Si", "6c", 0.1735, 0.8265, 0.6742], ["N", "2a", 0, 0, 0.2497], ["N", "6c", 0.1534, 0.8466, 0.5008], ["N", "6c", 0.4897, 0.5103, 0.7257]], "relaxed_in": "r²SCAN", "starting_structure": "a measured one from the Crystallography Open Database"}, "ground_state": {"method": "r²SCAN", "program": "dft", "energy_above_hull_meV_per_atom": 0, "magnetic_order": "antiferromagnetic", "kind_of_order_is_decided_in_this_method": false}, "notes_on_the_results": {"notes": ["The electrons did not reach self-consistency.", "The remaining notes are on the crystal's structure and ground state.", "The magnetic order is undecided, since the lowest states are too close to rank with confidence.", "Its orbitals stay ordered only under a strain of 1.5%, more than they cause, so that was kept, and its energy is a little above its minimum.", "A distortion to a lower symmetry shifts atoms by up to 0.01 Å, which is averaged out in the structure that is given.", "The ground state's Fermi level lies about 0.1 eV below a gap of about 1.8 eV, with 2 holes between them for every 26 atoms. r²SCAN puts europium's filled 4f states too high, which often closes a gap. In that functional the crystal's electrons nearly fill whole bands, so the real one may well be a semiconductor.", "A further run with spin–orbit coupling ended with markedly other moments than the ground state's, which may or may not be the coupling's doing."]}, "run_times": {"this_calculation": ["HSE06 single point, with its SCF unconverged, 2 runs (26 atoms, 30 k-points, spin-polarised): 65 to 94 s each on 16 vCPUs (AMD EPYC)."]}}